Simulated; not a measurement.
{"formula": "Li2SnGeSe4", "space_group": "Cm", "property": "spin–orbit splittings at the band edges", "method": {"name": "r²SCAN with spin–orbit coupling", "program": "dft", "known_error": "In our tests on 11 semiconductors with no atom heavier than tellurium, r²SCAN's split-off energies were typically 5% under the measured ones (in Carrier and Wei, arXiv:cond-mat/0403409), while its gaps are usually too narrow, and its spin splittings have had only one test against measurement (Sakano et al., arXiv:1205.3005)."}, "notes": ["The bands, and so the gap, were made self-consistent with spin–orbit coupling, with no atom moved.", "Coordinates of k are in the reciprocal axes of the conventional cell.", "The remaining notes are on the crystal's structure and ground state.", "The gap in r²SCAN+rVV10 is typically 20 to 30% too narrow, by our tests."], "values": {"r²SCAN_gap_without_the_coupling_eV": 1.72, "r²SCAN_gap_with_the_coupling_eV": 1.66, "valence_top_at": "near k = (0.08, 0.68, 0.37)", "conduction_bottom_at": "near k = (0.57, 0.01, −0.59)", "valence_spin_splitting_meV": 90, "conduction_spin_splitting_meV": 21}, "structure": {"cell": {"a": 8.382, "b": 9.648, "c": 6.224, "beta": 129.66}, "sites": [["Li", "4b", 0, 0.2472, 0], ["Sn", "2a", 0.0498, 0, 0.5441], ["Ge", "2a", 0.4848, 0, 0.4731], ["Se", "2a", 0.1339, 0, 0.0564], ["Se", "2a", 0.4811, 0, 0.8512], ["Se", "4b", 0.154, 0.2975, 0.5051]], "relaxed_in": "r²SCAN+rVV10", "starting_structure": "a calculated one from the Open Quantum Materials Database"}, "ground_state": {"method": "r²SCAN+rVV10", "program": "dft", "energy_above_hull_meV_per_atom": 14, "magnetic_order": "none"}, "notes_on_the_results": {"notes": ["Without the coupling, neither edge is a threefold level that lies clear of the other bands, so no split-off energy is given.", "Spins at the valence edge: the band's two branches lie 90 meV apart. The edge is a valley away from the k-points at which time reversal makes them meet, so it has no linear coefficient. Of such points the band comes nearest to the edge at the zone-boundary point k = (0.5, 0.5, 0), 39 meV lower, near which its branches part by 2αk, with α of 0.23 eV Å roughly along [1 3 2], 0.09 roughly along [0 0 1], and next to nothing at right angles to both.", "Spins at the conduction edge: the band's two branches lie 21 meV apart. The edge is a valley away from the k-points at which time reversal makes them meet, so it has no linear coefficient. Of such points the band comes nearest to the edge at the zone-boundary point k = (1, 0, −0.5), 162 meV higher, near which its branches part by 2αk, with α of 0.29 eV Å along [0 1 0], 0.22 along [1 0 −2], and next to nothing at right angles to both."]}, "run_times": {"this_property": ["r²SCAN single point, 2 runs (8 atoms): 6 s (60 k-points) and 29 s (192 k-points) on 4 vCPUs.", "r²SCAN single point with band energies, 4 runs (8 atoms, 60 k-points): from 9 s (bands at 10 k-points) to 34 s (bands at 106 k-points) on 4 vCPUs, summing to 85 s.", "r²SCAN+SOC single point with band energies (8 atoms, 60 k-points, with a search for the band edges over many further k-points): 33 s on 16 vCPUs (AMD EPYC).", "Together these used 17 vCPU-minutes."]}}